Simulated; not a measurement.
{"formula": "U2H2BrCl3", "space_group": "P3m1", "property": "altermagnetism and spin splitting", "method": {"name": "r²SCAN+rVV10", "program": "dft", "known_error": "Its classing of a given order agreed with a second analysis for all 137 antiferromagnets in our tests, so it is as sure as the calculated order and structure."}, "notes": ["The values leave out spin–orbit coupling.", "The remaining notes are on the crystal's structure and ground state.", "A partly filled 5f shell has several states in r²SCAN, and a calculation can end in one that is up to 0.1 eV per atom above the lowest, with another gap and another ranking of the magnetic orders.", "The moments on uranium are the spins alone, without the orbital moment, which opposes the spin and is usually as large or larger. The real moments on uranium, and their order, may be quite different, or they may vanish.", "r²SCAN puts the filled 5f levels of uranium too high and the empty ones too low, so the real gap may be much wider than r²SCAN's, as it was by 1.5 to 2 eV in our tests of three dioxides.", "With spin–orbit coupling a gap in r²SCAN+rVV10 is usually too narrow, so it needn't be nearer the real one than the gap without.", "r²SCAN+rVV10 can choose the wrong magnetic order, or give one to a crystal that really has none."], "caution": "The crystal's structure or ground state is in some doubt; see the notes after the results.", "values": {"is_altermagnet": false, "largest_spin_moment_within_a_sphere_μB": 2.3}, "structure": {"cell": {"a": 3.927, "c": 13.188}, "sites": [["U", "1a", 0, 0, 0], ["U", "1a", 0, 0, 0.4879], ["H", "1b", "1/3", "2/3", 0.4878], ["H", "1c", "2/3", "1/3", 0.9982], ["Br", "1b", "1/3", "2/3", 0.8497], ["Cl", "1b", "1/3", "2/3", 0.1349], ["Cl", "1c", "2/3", "1/3", 0.3524], ["Cl", "1c", "2/3", "1/3", 0.623]], "relaxed_in": "r²SCAN+rVV10", "starting_structure": "a calculated one from the Open Quantum Materials Database"}, "ground_state": {"method": "r²SCAN+rVV10", "program": "dft", "energy_above_hull_meV_per_atom": 15, "magnetic_order": "antiferromagnetic"}, "notes_on_the_results": {"notes": ["In the calculated order, spins are opposed in 2/3 of the U1–U1 pairs at 3.93 Å and in 2/3 of the U2–U2 pairs at 3.93 Å. An element's sites are numbered as they come in the structure. The real crystal's pattern can be another.", "It isn't an altermagnet, since a translation takes one spin's atoms to the other's, which makes the two spins' bands the same at every k-point. None of the orders that were searched is one.", "The remaining notes are on the crystal's structure and ground state.", "In its magnetic order, a distortion shifts atoms by up to 0.01 Å, which is averaged out in the structure that is given."]}}